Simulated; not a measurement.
{"formula": "HfMnIrAl", "space_group": "I-4m2", "property": "magnetic ground state among collinear orders", "method": {"name": "r²SCAN", "program": "dft", "known_error": "On insulators without a U in our tests, it told rightly whether a magnet has a net moment or is an antiferromagnet in 124 of 135, missed measured ordered moments by 0.4 μB on average, and gave an order to 9 of 22 that really have none. Its competing phases and elements may have used any of our builds. Put on one zero, their energies agreed within 0.13 meV per atom in nine of ten, but about one magnetic run in fifty ended in another state."}, "notes": ["The moments are spins alone, and a site's is that within a sphere whose radius is about 0.4 of its atom's shortest bond.", "The values with spin–orbit coupling rest on a further run, with no atom moved and the spins started along c. All the others leave it out."], "caution": "Some of these results are doubtful; see the notes after them.", "values": {"magnetic_order": "antiferromagnetic", "kind_of_order_is_decided_in_this_method": true, "net_moment_μB_per_formula_unit": 0.0, "site_moments_μB": {"Mn": [3.75, -3.75]}, "with_spin_orbit": {"sizes_of_spin_moments_μB": {"Mn": 3.75}}, "without_it_on_the_same_k_points": {"sizes_of_spin_moments_μB": {"Mn": 3.75}}, "list_of_orders": [{"order": "spins opposed in 2/3 of the Mn–Mn pairs at 4.48 Å and none at 6.34 Å", "energy_meV_per_magnetic_atom": -213}, {"order": "the ground state's order (spins opposed in 2/3 of the Mn–Mn pairs at 4.48 Å and 1/3 at 6.34 Å)", "energy_meV_per_magnetic_atom": -209}, {"order": "spins opposed in half of the Mn–Mn pairs at 4.48 Å and all at 6.34 Å", "energy_meV_per_magnetic_atom": -124}, {"order": "parallel spins", "energy_meV_per_magnetic_atom": 0}]}, "structure": {"cell": {"a": 4.553, "c": 6.09}, "sites": [["Hf", "2a", 0, 0, 0], ["Mn", "2c", 0, 0.5, 0.25], ["Ir", "2d", 0, 0.5, 0.75], ["Al", "2b", 0, 0, 0.5]], "relaxed_in": "r²SCAN", "starting_structure": "a calculated one from the Open Quantum Materials Database"}, "ground_state": {"method": "r²SCAN", "program": "dft", "energy_above_hull_meV_per_atom": 46}, "notes_on_the_results": {"notes": ["By their coarse meshes of k-points, the list's energies can be several meV off.", "The crystal's relaxation began in space group F-43m with 4 atoms in the primitive cell, and didn't keep that symmetry.", "Spins are opposed in half of the Mn–Mn pairs at 4.43 Å and in all at 4.55 Å. The spins form (111) layers 1.4 Å apart, two up and two down. In the usual cubic axes of the undistorted crystal, they are (210) layers.", "This is the lowest state found from five collinear starts. The list's distances and energies, per Mn, are from rougher runs with fewer k-points, on the structure relaxed from parallel spins. With the two compared states relaxed and with the full k-points, this state lies 230 meV per Mn below parallel spins. The order that is lowest in the list ends 12.0 meV per Mn above this one.", "Calculated moments can open a gap as narrow as this crystal's in one that is really a metal, as r²SCAN's do in TaSe₂, though a real gap may also be wider."]}}